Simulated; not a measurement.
{"formula": "Ag2AlBSe4", "space_group": "I-4", "property": "surface energy and band edges", "of": {"face": "(1 1 0)", "terminations": ["Se, with AgB at 0.13 Å beneath it as cut", "Se, with AgAl at 0.36 Å beneath it as cut"]}, "method": {"name": "r²SCAN on a slab, with HSE06 for the band edges that are marked so", "program": "dft", "known_error": "In our tests on ten faces, ionisation energies were on average 0.4 eV off in HSE06 and 0.8 in r²SCAN, and up to 1.1 and 1.7 too low (MgO), and seven faces' affinities 0.3 and 0.4 eV off on average, and up to 0.9 and 1.2; the surface energy is untested."}, "notes": ["The cut breaks 4.7 Ag–Se (2.62 to 2.70 Å), 2.4 Al–Se (2.40 Å) and 2.4 B–Se (2.08 Å) bonds per nm², for the two new faces together.", "The slab's two sides differ, so its energy and stress are their means, and any pair of numbers is in the order of the terminations.", "The slab is bare and stoichiometric. A learned potential (PET-OMat) chose its cut and starting positions, from which r²SCAN relaxed it, with its middle held. A reconstruction may have been missed.", "The remaining notes are on the crystal's structure and ground state.", "r²SCAN puts Cu's and Ag's filled d levels too high, so such a compound's gap is typically 0.6 to 1.1 eV too narrow, and can close."], "values": {"mean_surface_energy_J_per_m2": 0.33, "ionisation_energy_eV": [5.75, 5.7], "electron_affinity_eV": [3.96, 3.91], "ionisation_energy_hse06_eV": [6.13, 6.09], "electron_affinity_hse06_eV": [3.77, 3.72], "mean_tensile_surface_stress_averaged_over_directions_N_per_m": 0.8, "outer_atoms_move_out_from_slab_middle_A": [{"Se": 0.37}, {"Se": 0.35}]}, "structure": {"cell": {"a": 5.87, "c": 10.145}, "sites": [["Ag", "2a", 0, 0, 0], ["Ag", "2c", 0, 0.5, 0.25], ["Al", "2b", 0, 0, 0.5], ["B", "2d", 0, 0.5, 0.75], ["Se", "8g", 0.191, 0.2773, 0.635]], "relaxed_in": "r²SCAN", "starting_structure": "a calculated one from the Alexandria database", "slab": {"atoms": 40, "thickness_A": 20.8, "surface_cell": {"a": 6.55, "b": 6.55, "gamma": 101.4}}}, "ground_state": {"method": "r²SCAN", "program": "dft", "energy_above_hull_meV_per_atom": 37, "magnetic_order": "none"}, "run_times": {"this_property": ["The learned potential PET-OMat, first guess at the structure, which DFT may not use (8 atoms): 7 s on 4 vCPUs (Intel Xeon).", "The learned potential PET-OMat, screening and relaxations of candidate slabs, 3 runs (at most 128 atoms): from 93 s (1 face) to 9.1 min (14 faces) on 16 vCPUs (AMD EPYC), summing to 13 min.", "r²SCAN single point, 10 runs (cell with vacuum): from 17 s (48 atoms, 3 k-points) to 84 s (72 atoms, 8 k-points) on 16 vCPUs (AMD EPYC), summing to 7.0 min.", "r²SCAN single point, 5 runs: from 20 s (8 atoms, 96 k-points) to 37 s (24 atoms, 6 k-points, cell with vacuum) on 4 vCPUs (AMD EPYC), summing to 2.4 min.", "r²SCAN relaxation in a fixed cell, 6 runs (cell with vacuum): from 26 s (24 atoms, 9 k-points, 5 steps) to 2.1 min (72 atoms, 6 k-points, 7 steps) on 16 vCPUs (AMD EPYC), summing to 6.0 min.", "r²SCAN single point with band energies, 3 runs (cell with vacuum): from 77 s (32 atoms, 16 k-points, bands at 29 k-points) to 3.4 min (72 atoms, 8 k-points, bands at 22 k-points) on 16 vCPUs (AMD EPYC), summing to 6.1 min.", "r²SCAN single point with band energies (8 atoms, 4×4×4 k-mesh, bands at 1 k-point): 12 s on 4 vCPUs (AMD EPYC).", "HSE06 single point with band energies (8 atoms, 4×4×4 k-mesh, bands at 1 k-point): 25 s on 16 vCPUs (AMD EPYC).", "HSE06 single point, 3 runs (cell with vacuum): from 5.0 min (24 atoms, 6 k-points) to 18 min (48 atoms, 3 k-points) on 16 vCPUs (AMD EPYC), summing to 31 min.", "Together these used 17 vCPU-hours.", "These runs were for 3 cuts of its faces together."]}}